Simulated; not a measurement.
{"title": "First ligand exchange, on amorphous InGaZnO₄ with 6.9 OH per nm²: In(acac)₃ binds at O–H and loses acac as Hacac", "sort": "first ligand exchange", "process": "Steps of this sort occur in a precursor's half-cycle of atomic layer deposition. These molecules and this surface are one of many combinations that were calculated for comparison, and need not be a working process.", "equation": "O–H* + In(acac)₃ → O–In(acac)₂* + Hacac", "notation": "A star marks what is bound to the surface. acac is acetylacetonato.", "surface": "amorphous InGaZnO₄ with 6.9 OH per nm²", "molecules": ["In(acac)₃, tris(acetylacetonato)indium", "Hacac, acetylacetone (enol)"], "series": [{"series": "on several surfaces: In(acac)₃ binds at X–H and loses acac as Hacac", "what_changes": "the surface", "here": "amorphous InGaZnO₄ with 6.9 OH per nm²"}, {"series": "on amorphous InGaZnO₄ with 6.9 OH per nm²: InL₃ binds at O–H and loses L as HL", "what_changes": "the ligand L", "here": "acac"}], "method": {"slab": "The slab was cut from a glass that the learned potential PET-MAD-S 1.6 quenched from the melt, and that r²SCAN+rVV10 relaxed to zero stress. Its lower part is held, and carries three split water molecules. That potential placed the water, and annealed the slab, and r²SCAN+rVV10 then chose among several forms. This is one patch of 1.2 nm² of one glass, whose sites differ from each other and from other patches'. For this record DFT relaxed all but the 49 held atoms of the slab's 105 (Ga₁₂In₁₂Zn₁₂H₁₄O₅₅), in a periodic cell of 10.83 by 10.76 Å at 88° (1.16 nm²) that is 32.5 Å high.", "dft": "Plane-wave PAW DFT in our DFT code, with a cutoff of 540 eV (around which the plane waves fade out), the Γ point alone, Gaussian smearing of 0.01 eV and a dipole correction. Each gas is one molecule in a box, at the same cutoff. Structures were converged on r²SCAN+rVV10's own forces, to 0.03 eV/Å unless a doubt says otherwise, by our optimiser, in which a learned potential only chooses the next point. Each energy is then a single point with a search for lower electronic states, magnetic ones included. The values in HSE06-D3(BJ), rev-vdW-DF2, RPBE and ωB97M-V are such single points on r²SCAN+rVV10's structures, and not those methods' own minima or saddles. RPBE has no dispersion term, so can put a state that dispersion binds, as it does a large adsorbed molecule, far too high.", "search": "Paths were searched with the potential PET-MAD (PET-MAD-S 1.6, learned from r²SCAN without spin), with D3(BJ) added. From 32 choices of reacting atoms it relaxed 205 poses with the bonds half made, tried to climb from 32 of them to saddles, and drove the bonds from 20 other starts, and found 17 paths, repeats included. The choices were of these sorts: at an OH bonded to one Ga, with that group's own hydrogen; at an OH bonded to two Zn, with that group's own hydrogen; at an OH bonded to one Ga and one In, with that group's own hydrogen; at an OH bonded to one Ga, with the proton of a neighbour, an OH bonded to one Ga; at an OH bonded to two Zn, with the proton of a neighbour, an OH bonded to one In and one Zn; at an OH bonded to one Ga, with the proton of a neighbour, an OH bonded to two Zn; at an OH bonded to one Ga and one In, with the proton of a neighbour, an OH bonded to one Ga and one In; at an OH bonded to one Ga and one In, with that group's own hydrogen, from a start that also touches an OH bonded to two Zn; and 3 more. A second learned potential made 192 further searches for saddles and relaxed 200 poses of the adsorbed gas. The path that is given began as the second potential's proposal. 6 of the lowest paths were then tried in DFT. The record gives one that runs downhill from the gas if there is one, and otherwise the lowest, preferring those without side reactions. Each saddle has a negative curvature in DFT, and was followed down on both sides. A lower path, or another reaction altogether, may exist. Any barrier between the gas and the path's start wasn't searched for in DFT.", "zero_point_terms": "They are harmonic, from the vibrations of 16 atoms at and around the reacting bonds, with all the others held. Each is for r²SCAN+rVV10's own states, and needn't suit a method whose value is between others. None is given for a value whose free molecule isn't wholly among those atoms.", "warnings": "The optimiser's points go through the program's interface for dynamics, which can warn of a trajectory's energy whenever the search jumps to an unrelated structure. A real change of electronic state at a given structure shows against its single point, and is then listed as a doubt."}, "known_errors": ["This sort of step missed our check against measurements. Against 4 measured apparent activation energies, of silanes with silica's OH and of water with Al–CH₃, with zero-point terms added, r²SCAN+rVV10 was off by 0.27 eV on average (31% of their mean size), and too low in 2. On the same structures the error was 0.26 eV (30%) in HSE06-D3(BJ), 0.28 eV (33%) in rev-vdW-DF2, 0.48 eV (56%) in RPBE. Of 5 differences over 0.3 eV between those cases, r²SCAN+rVV10 had the right sign in 3, and was off by 0.45 eV (55%) on average. One reference was measured in supercritical CO₂, and one is our slope through two measured rates. No barrier of a metal precursor, or on a nitride, was checked. As a rough test of energies, one molecule's ligand exchanges in r²SCAN+rVV10 released this share of a whole cycle's measured heat, which includes the film's condensation: 72% for Al₂O₃.", "In 97 random steps of this kind, searched with one potential, a second search with twice the tries found a path more than 0.1 eV lower, or one with no barrier, in 16, where barriers averaged 0.9 eV. Three slower ones hadn't ended, and neither search can find a mechanism that wasn't among its routes.", "On our structures, mostly of non-metals, VASP's single points repeated 133 of r²SCAN+rVV10's barriers to 0.008 eV on average (1% of their mean size), and 159 reaction energies to 0.012 eV (1%). A finer k-mesh moved such values by under 0.01 eV on average (under 1%), and by 0.17 eV at most.", "Energies are electronic ones, extrapolated to no smearing, with no zero-point, thermal or entropy terms and no spin–orbit coupling. They hold for this slab and coverage, and the slab's size wasn't varied for this case."], "doubts": ["Some of these results are doubtful; see the notes after them."], "reacting_bonds": {"site_and_mechanism": "at an OH bonded to one Ga and one In, with that group's own hydrogen, from a start that also touches an O atom bonded to two Ga and one Zn", "bonds_to_form": ["H96–O109", "In106–O82"], "bonds_to_break": ["O82–H96"], "pairs_that_the_search_drew_together": ["In106–O69"], "bonds_free_to_break_or_stay": ["In106–O109", "In106–O113"]}, "outcome": "One saddle was found on the path. The path's largest rise is from the adsorbed complex to the products apart.", "values": [{"quantity": "barrier", "definition": "The energy of the saddle less that of the adsorbed complex. The path itself starts 0.14 eV above the latter, and no barrier between those two was calculated.", "eV": {"r²SCAN+rVV10": 0.61, "HSE06-D3(BJ)": 0.73, "rev-vdW-DF2": 0.62, "RPBE": 1.01, "ωB97M-V": 0.58}, "agreement": "The slab's 4 methods with dispersion span 0.15 eV, or 25% of r²SCAN+rVV10's value.", "zero_point_term_to_add_eV": {"r²SCAN+rVV10": -0.03}}, {"quantity": "saddle's energy from the gas", "definition": "The energy of the saddle less that of the reactants apart. It's negative where the saddle lies below the gas's level.", "eV": {"r²SCAN+rVV10": -1.36, "HSE06-D3(BJ)": -1.21, "rev-vdW-DF2": -0.97, "RPBE": 2.15, "ωB97M-V": -1.42}, "agreement": "The slab's 4 methods with dispersion agree on the sign, and span 0.45 eV, or 33% of r²SCAN+rVV10's value. RPBE, without dispersion, has the opposite sign to r²SCAN+rVV10."}, {"quantity": "reverse barrier", "definition": "The energy of the saddle less that of the path's end.", "eV": {"r²SCAN+rVV10": 0.04, "HSE06-D3(BJ)": 0.04, "rev-vdW-DF2": 0.03, "RPBE": 0.04, "ωB97M-V": 0.03}, "agreement": "The slab's 4 methods with dispersion span 0.01 eV.", "zero_point_term_to_add_eV": {"r²SCAN+rVV10": 0.0}}, {"quantity": "largest rise", "definition": "Each method's own largest rise from one state to a later one, between the reactants and the products, among the states that it calculated. In r²SCAN+rVV10 it's from the adsorbed complex to the products apart.", "eV": {"r²SCAN+rVV10": 0.88, "HSE06-D3(BJ)": 0.74, "rev-vdW-DF2": 0.62, "RPBE": 2.15, "ωB97M-V": 0.88}, "agreement": "The slab's 4 methods with dispersion span 0.26 eV, or 30% of r²SCAN+rVV10's value."}, {"quantity": "adsorption energy", "definition": "The energy of the adsorbed complex less that of the reactants apart. It's negative where the gas binds, before it reacts. Only places near the reacting sites were searched.", "eV": {"r²SCAN+rVV10": -1.97, "HSE06-D3(BJ)": -1.94, "rev-vdW-DF2": -1.59, "RPBE": 1.14, "ωB97M-V": -2.0}, "agreement": "The slab's 4 methods with dispersion agree on the sign, and span 0.41 eV, or 21% of r²SCAN+rVV10's value. RPBE, without dispersion, has the opposite sign to r²SCAN+rVV10."}, {"quantity": "reaction energy", "definition": "The energy of the products apart less that of the reactants apart. It's negative where the step releases energy. The surface after was relaxed from this path's end, and may not be in its lowest form.", "eV": {"r²SCAN+rVV10": -1.08, "HSE06-D3(BJ)": -1.2, "rev-vdW-DF2": -0.96, "RPBE": 0.58, "ωB97M-V": -1.13}, "agreement": "The slab's 4 methods with dispersion agree on the sign, and span 0.24 eV, or 22% of r²SCAN+rVV10's value. RPBE, without dispersion, has the opposite sign to r²SCAN+rVV10."}, {"quantity": "reaction energy before anything leaves", "definition": "The energy of the path's end less that of the reactants apart.", "eV": {"r²SCAN+rVV10": -1.4, "HSE06-D3(BJ)": -1.25, "rev-vdW-DF2": -1.01, "RPBE": 2.11, "ωB97M-V": -1.45}, "agreement": "The slab's 4 methods with dispersion agree on the sign, and span 0.44 eV, or 31% of r²SCAN+rVV10's value. RPBE, without dispersion, has the opposite sign to r²SCAN+rVV10."}, {"quantity": "desorption energy of what leaves", "definition": "The energy of the products apart less that of the path's end. It includes the surface's relaxation afterwards, and no barrier to it was searched for.", "eV": {"r²SCAN+rVV10": 0.31, "HSE06-D3(BJ)": 0.04, "rev-vdW-DF2": 0.04, "RPBE": -1.53, "ωB97M-V": 0.33}, "agreement": "The slab's 4 methods with dispersion agree on the sign, and span 0.29 eV, or 94% of r²SCAN+rVV10's value. RPBE, without dispersion, has the opposite sign to r²SCAN+rVV10."}], "notes": ["A separate search over sites and conformers found no product of this equation alone that lies more than 0.05 eV below this path's.", "No rate is given, since the barrier or the vibrations that were calculated don't support one."], "states": {"about": "All of these are r²SCAN+rVV10's, unless a key names another method. An atom's number is its place in the cell, and a bonded neighbour is any atom within about 1.3 times the sum of the covalent radii, which at a saddle can be a mere contact. Energies count from the surface before the step, with any arriving gas far away. An imaginary wavenumber is from DFT's curvature along a direction that the optimiser's model gave, so its size is a lower limit. Stiff vibrations are the harmonic ones above 1300 cm⁻¹, of the atoms around the reacting bonds alone. A slab's gap and edges are those of the whole thin slab at its k-points, surface states and underside included, so they aren't the material's own. Where a molecule has no bound empty level, its LUMO is a state of its box. The dipole is the whole cell's, and is positive where its positive end is on top.", "in_order": [{"state": "the surface before the step", "is": "a minimum", "lengths_Å": {"O82–H96": 0.96}, "stiff_vibrations_per_cm": [3835], "bonded_neighbours_Å": {"O69": "Zn73 1.88, Ga81 1.90, Ga84 1.93", "O82": "H96 0.96, Ga84 1.95, In63 2.11", "H96": "O82 0.96"}, "bader_charges_e": {"O69": -1.28, "O82": -1.25, "H96": 0.6}, "gap_eV": {"r²SCAN+rVV10": 1.91, "HSE06-D3(BJ)": 3.06}, "band_edges_from_the_vacuum_eV": {"r²SCAN+rVV10": {"highest_filled": -5.87, "lowest_empty": -3.96}, "HSE06-D3(BJ)": {"highest_filled": -6.7, "lowest_empty": -3.64}}, "dipole_e_Å": -0.32}, {"state": "the arriving gas", "is": "a molecule of InC₁₅H₂₁O₆", "lengths_Å": {"In106–O109": 2.14, "In106–O113": 2.14}, "stiff_vibrations_per_cm": [1429, 1574], "bonded_neighbours_Å": {"In106": "O127 2.14, O137 2.14, O141 2.14, O123 2.14, O113 2.14, O109 2.14", "O109": "C108 1.27, In106 2.14", "O113": "C111 1.27, In106 2.14"}, "bader_charges_e": {"In106": 2.09, "O109": -1.23, "O113": -1.23}, "homo_lumo_gap_eV": {"r²SCAN+rVV10": 3.78, "HSE06-D3(BJ)": 4.6}}, {"state": "the adsorbed complex", "is": "a minimum off the path, the lowest that was found with the gas whole, which may lie at another site", "energy_eV": -1.97, "lengths_Å": {"In106–O109": 2.27, "In106–O113": 2.2, "In106–O97": 2.24, "In106–H98": 2.57}, "stiff_vibrations_per_cm": [1405, 1555, 3823], "bonded_neighbours_Å": {"O97": "H98 0.97, Ga83 1.85, In106 2.24", "H98": "O97 0.97", "In106": "O141 2.15, O137 2.18, O127 2.19, O113 2.20, O97 2.24, O123 2.25, O109 2.27", "O109": "C108 1.28, In106 2.27", "O113": "C111 1.27, In106 2.20"}, "bader_charges_e": {"O97": -1.24, "H98": 0.6, "In106": 2.09, "O109": -1.25, "O113": -1.24, "sum over the atoms from the gas": -0.04}, "gap_eV": {"r²SCAN+rVV10": 1.64, "HSE06-D3(BJ)": 2.4}, "dipole_e_Å": -0.31, "other_bonds_since_the_reactants": "O97–In106 formed"}, {"state": "the path's start", "is": "a minimum", "energy_eV": -1.83, "lengths_Å": {"H96–O109": 2.25, "In106–O82": 2.31, "O82–H96": 0.97, "In106–O69": 2.21, "In106–O109": 2.33, "In106–O113": 2.16}, "other_bonds_since_the_reactants": "O66–Ga70 and Ga81–O137 formed"}, {"state": "the saddle", "is": "a saddle", "energy_eV": -1.36, "lengths_Å": {"H96–O109": 1.05, "In106–O82": 2.1, "O82–H96": 1.49, "In106–O69": 2.18, "In106–O109": 3.33, "In106–O113": 2.67}, "angles_deg": {"O82–H96–O109": 164, "In106–O109–H96": 40, "H96–O82–In106": 92, "O109–In106–O82": 49, "O113–In106–O82": 65}, "imaginary_wavenumber_per_cm": 43, "stiff_vibrations_per_cm": [1406, 1615, 2338], "bonded_neighbours_Å": {"O69": "Zn73 1.91, Ga81 1.96, Ga84 2.04, In106 2.18", "O82": "Ga84 1.98, In106 2.10, In63 2.11", "H96": "O109 1.05", "In106": "O82 2.10, O127 2.14, O141 2.15, O69 2.18, O123 2.18, O137 2.39", "O109": "H96 1.05, C108 1.31", "O113": "C111 1.24"}, "bader_charges_e": {"O69": -1.3, "O82": -1.28, "H96": 0.66, "In106": 2.06, "O109": -1.25, "O113": -1.24}, "gap_eV": {"r²SCAN+rVV10": 1.88, "HSE06-D3(BJ)": 3.01}, "dipole_e_Å": 0.62, "other_bonds_since_the_reactants": "O66–Ga70 and Ga81–O137 formed"}, {"state": "the path's end", "is": "a minimum", "energy_eV": -1.4, "lengths_Å": {"H96–O109": 1.06, "In106–O82": 2.12, "O82–H96": 1.43, "In106–O69": 2.14, "In106–O109": 3.41, "In106–O113": 3.23}, "stiff_vibrations_per_cm": [1414, 1621, 2093], "bonded_neighbours_Å": {"O69": "Zn73 1.91, Ga81 1.93, Ga84 2.08, In106 2.14", "O82": "Ga84 1.96, In106 2.12, In63 2.14", "H96": "O109 1.06", "In106": "O82 2.12, O127 2.13, O69 2.14, O141 2.14, O123 2.17, O137 2.27", "O109": "H96 1.06, C108 1.31", "O113": "C111 1.24, In63 2.43"}, "bader_charges_e": {"O69": -1.3, "O82": -1.29, "H96": 0.65, "In106": 2.05, "O109": -1.25, "O113": -1.23}, "gap_eV": {"r²SCAN+rVV10": 1.82, "HSE06-D3(BJ)": 2.97}, "dipole_e_Å": 0.63, "other_bonds_since_the_reactants": "In63–O113 and O66–Ga70 formed"}, {"state": "the surface after the step", "is": "a minimum", "lengths_Å": {"In106–O82": 2.09, "In106–O69": 2.21}, "bonded_neighbours_Å": {"O69": "Ga81 1.92, Ga84 2.13, Zn73 1.93, In106 2.21", "O82": "Ga84 1.88, In63 2.04, In106 2.09", "In106": "O82 2.09, O127 2.11, O141 2.15, O137 2.16, O123 2.19, O69 2.21"}, "bader_charges_e": {"O69": -1.31, "O82": -1.28, "In106": 2.06}, "gap_eV": {"r²SCAN+rVV10": 1.85, "HSE06-D3(BJ)": 2.95}, "band_edges_from_the_vacuum_eV": {"r²SCAN+rVV10": {"highest_filled": -5.59, "lowest_empty": -3.75}, "HSE06-D3(BJ)": {"highest_filled": -6.37, "lowest_empty": -3.41}}, "dipole_e_Å": -0.19}, {"state": "the leaving gas", "is": "a molecule of C₅H₈O₂", "lengths_Å": {"H96–O109": 1.03}, "stiff_vibrations_per_cm": [1336, 1554, 1633, 2607], "bonded_neighbours_Å": {"H96": "O109 1.03", "O109": "H96 1.03, C108 1.31", "O113": "C111 1.25"}, "bader_charges_e": {"H96": 0.64, "O109": -1.2, "O113": -1.2}, "homo_lumo_gap_eV": {"r²SCAN+rVV10": 4.08, "HSE06-D3(BJ)": 4.96}}]}, "structures": {"about": "Positions in Å of the reacting groups and the atoms that hold them, with the vacuum along +z. The slab is periodic in its plane, so two bonded atoms may be printed a cell apart. The minima and saddles are r²SCAN+rVV10's.", "the path's start": "In63 12.45 2.57 16.02; O69 10.56 6.56 16.83; Zn73 10.24 8.44 16.41; Ga81 8.65 6.19 16.66; O82 11.21 4.01 16.96; Ga84 11.05 5.37 15.36; H96 10.39 3.50 16.96; In106 11.21 5.55 18.69; C107 8.57 1.87 19.56; C108 9.79 2.75 19.52; O109 9.59 3.91 19.03; C110 11.00 2.25 19.98; C111 12.26 2.89 19.97; C112 13.45 2.12 20.46; O113 12.51 4.06 19.56; H114 7.76 2.39 20.09; H115 8.75 0.91 20.05; H116 8.22 1.69 18.54; H117 10.99 1.24 20.37; H118 13.18 1.28 21.09; H119 13.99 1.75 19.59; H120 14.12 2.80 21.00; C121 15.45 6.24 16.73; C122 14.22 6.45 17.57; O123 13.28 5.61 17.44; C124 14.20 7.58 18.41; C125 13.09 8.06 19.13; C126 13.23 9.38 19.82; O127 11.95 7.51 19.19; H128 15.17 6.06 15.69; H129 16.12 7.10 16.77; H130 16.01 5.36 17.07; H131 15.09 8.19 18.43; H132 14.25 9.55 20.17; H133 13.00 10.18 19.10; H134 12.52 9.44 20.64; C135 6.72 7.01 19.36; C136 8.13 6.64 19.70; O137 8.93 6.48 18.70; C138 8.50 6.49 21.02; C139 9.75 6.07 21.51; C140 9.92 5.94 23.01; O141 10.76 5.76 20.83; H142 6.12 7.23 20.24; H143 6.70 7.86 18.68; H144 6.26 6.17 18.84; H145 7.73 6.69 21.76; H146 10.20 4.91 23.24; H147 9.03 6.22 23.56; H148 10.76 6.57 23.32", "the saddle": "In63 12.28 2.60 16.13; O69 10.59 6.71 16.78; Zn73 10.16 8.53 16.40; Ga81 8.72 6.16 16.64; O82 11.18 4.20 16.95; Ga84 11.03 5.34 15.34; H96 10.37 3.38 17.90; In106 11.56 5.65 18.41; C107 8.51 1.59 19.98; C108 9.80 2.16 19.49; O109 9.60 2.97 18.47; C110 10.99 1.86 20.10; C111 12.29 2.40 19.84; C112 13.42 1.99 20.74; O113 12.53 3.22 18.94; H114 7.92 2.39 20.44; H115 8.67 0.81 20.72; H116 7.93 1.21 19.14; H117 10.92 1.14 20.91; H118 13.16 1.21 21.45; H119 14.26 1.66 20.11; H120 13.76 2.88 21.28; C121 15.73 6.24 16.89; C122 14.51 6.48 17.72; O123 13.61 5.58 17.65; C124 14.42 7.65 18.48; C125 13.29 8.12 19.16; C126 13.36 9.48 19.78; O127 12.17 7.52 19.26; H128 15.44 6.17 15.83; H129 16.46 7.04 16.99; H130 16.20 5.29 17.15; H131 15.28 8.32 18.44; H132 14.36 9.70 20.15; H133 13.12 10.22 19.00; H134 12.62 9.57 20.58; C135 7.10 6.47 19.69; C136 8.53 6.03 19.83; O137 9.22 6.00 18.75; C138 9.04 5.65 21.07; C139 10.35 5.22 21.31; C140 10.72 4.78 22.71; O141 11.30 5.13 20.47; H142 6.61 6.60 20.66; H143 7.06 7.40 19.12; H144 6.56 5.72 19.12; H145 8.37 5.70 21.91; H146 10.97 3.72 22.68; H147 9.92 4.95 23.42; H148 11.62 5.32 23.02", "the path's end": "In63 12.30 2.55 16.23; O69 10.51 6.73 16.76; Zn73 10.11 8.57 16.39; Ga81 8.67 6.19 16.54; O82 11.24 4.24 16.98; Ga84 11.04 5.31 15.35; H96 10.43 3.43 17.84; In106 11.56 5.80 18.38; C107 8.57 1.65 19.97; C108 9.86 2.17 19.42; O109 9.65 2.97 18.41; C110 11.05 1.82 20.01; C111 12.38 2.25 19.67; C112 13.45 2.07 20.72; O113 12.71 2.79 18.61; H114 8.03 2.48 20.44; H115 8.72 0.86 20.70; H116 7.94 1.29 19.15; H117 10.96 1.19 20.88; H118 13.16 1.41 21.53; H119 14.36 1.71 20.23; H120 13.67 3.06 21.13; C121 15.80 6.24 17.08; C122 14.54 6.52 17.84; O123 13.62 5.63 17.73; C124 14.44 7.71 18.57; C125 13.29 8.22 19.18; C126 13.37 9.59 19.78; O127 12.14 7.67 19.22; H128 15.57 6.20 16.01; H129 16.55 7.01 17.24; H130 16.21 5.26 17.35; H131 15.31 8.35 18.56; H132 14.37 9.79 20.17; H133 13.16 10.32 18.99; H134 12.62 9.70 20.56; C135 7.31 6.11 20.06; C136 8.77 5.81 20.04; O137 9.36 5.98 18.92; C138 9.42 5.35 21.19; C139 10.77 4.98 21.30; C140 11.27 4.49 22.62; O141 11.64 5.01 20.37; H142 6.87 6.04 21.06; H143 7.13 7.11 19.65; H144 6.79 5.41 19.40; H145 8.82 5.27 22.09; H146 11.49 3.42 22.53; H147 10.56 4.63 23.43; H148 12.21 4.98 22.86"}, "notes_on_the_results": {"doubts": ["In the saddle the molecule comes within 2.3 Å of its periodic image, so the values are those of a crowded layer."]}, "run_times": ["search for the step's paths with the learned potential PET-MAD and D3(BJ) (148 atoms): 7,711 s on 16 vCPUs (AMD EPYC).", "first guesses at the step's saddles with the learned potential PET-MAD and D3(BJ) (148 atoms): 737 s on 16 vCPUs (AMD EPYC).", "searches for saddles and their ends with a learned potential, and not DFT, 3 runs (148 atoms): 46 to 454 s each on one shared H100.", "turning groups about their bonds, with no energies: 4 s on 4 vCPUs (AMD EPYC).", "relaxations with a learned potential, and not DFT, 2 runs (133 to 148 atoms): 59 to 84 s each on one shared H100.", "checks of the proposed structures with the learned potential PET-MAD and D3(BJ), 2 runs (148 atoms): 140 to 524 s each on 8 vCPUs (AMD EPYC).", "r²SCAN+rVV10 relaxation in our DFT code, with the learned potential PET-MAD choosing the steps, 10 runs (105 to 148 atoms): 51 to 400 s each on 16 vCPUs (AMD EPYC, Intel Xeon).", "r²SCAN+rVV10 single point in our DFT code, with a search for lower electronic states, 13 runs (105 to 148 atoms): 57 to 180 s each on 16 vCPUs (AMD EPYC, AMD EPYC 9755, Intel Xeon).", "r²SCAN+rVV10 relaxation of a molecule in our DFT code, with the learned potential PET-MAD choosing the steps (43 atoms): 58 s on 16 vCPUs (AMD EPYC).", "r²SCAN+rVV10 single point of a molecule in our DFT code, with a search for lower electronic states (43 atoms): 44 s on 16 vCPUs (AMD EPYC).", "r²SCAN+rVV10 search for saddles and their ends in our DFT code, with the learned potential PET-MAD choosing the steps (148 atoms): 2,047 s on 16 vCPUs (Intel Xeon).", "search for the lowest product with the learned potential PET-MAD and D3(BJ) (148 atoms): 1,295 s on 16 vCPUs (AMD EPYC).", "r²SCAN+rVV10 relaxation of a molecule in our DFT code, with the learned potential PET-MAD choosing the steps, 2 runs (15 atoms): 59 to 68 s each on 8 vCPUs (Intel Xeon).", "r²SCAN+rVV10 single point of a molecule in our DFT code, with a search for lower electronic states, 2 runs (15 atoms): 61 to 90 s each on 8 vCPUs (Intel Xeon).", "rev-vdW-DF2 single point of a molecule in our DFT code, with a search for lower electronic states (43 atoms): 54 s on 16 vCPUs (Intel Xeon).", "RPBE single point of a molecule in our DFT code, with a search for lower electronic states (43 atoms): 48 s on 16 vCPUs (Intel Xeon).", "HSE06-D3(BJ) single point of a molecule in our DFT code, with a search for lower electronic states (43 atoms): 149 s on 16 vCPUs (Intel Xeon).", "ωB97M-V single point of a molecule in our DFT code, with a search for lower electronic states (43 atoms): 689 s on 16 vCPUs (Intel Xeon).", "rev-vdW-DF2 single point of a molecule in our DFT code, with a search for lower electronic states (15 atoms): 54 s on 8 vCPUs (Intel Xeon).", "RPBE single point of a molecule in our DFT code, with a search for lower electronic states (15 atoms): 31 s on 8 vCPUs (Intel Xeon).", "HSE06-D3(BJ) single point of a molecule in our DFT code, with a search for lower electronic states (15 atoms): 81 s on 8 vCPUs (Intel Xeon).", "ωB97M-V single point of a molecule in our DFT code, with a search for lower electronic states (15 atoms): 202 s on 8 vCPUs (Intel Xeon).", "rev-vdW-DF2 single point in our DFT code, with a search for lower electronic states (105 atoms): 66 s on 16 vCPUs (AMD EPYC).", "RPBE single point in our DFT code, with a search for lower electronic states (105 atoms): 63 s on 16 vCPUs (Intel Xeon).", "HSE06-D3(BJ) single point in our DFT code, with a search for lower electronic states (105 atoms): 15 s on one H200.", "ωB97M-V single point in our DFT code, with a search for lower electronic states (105 atoms): 891 s on 16 vCPUs (Intel Xeon).", "rev-vdW-DF2 single points on 4 structures in our DFT code, with a search for lower electronic states (148 atoms): 490 s on 16 vCPUs (Intel Xeon).", "RPBE single points on 4 structures in our DFT code, with a search for lower electronic states (148 atoms): 151 s on 16 vCPUs (AMD EPYC).", "HSE06-D3(BJ) single points on 4 structures in our DFT code, with a search for lower electronic states (148 atoms): 2,371 s on 16 vCPUs (Intel Xeon).", "ωB97M-V single points on 4 structures in our DFT code, with a search for lower electronic states (148 atoms): 4,476 s on 16 vCPUs (Intel Xeon).", "r²SCAN+rVV10 force constants by finite differences in our DFT code, 6 runs (43 to 148 atoms): 526 to 1,241 s each on 16 vCPUs (AMD EPYC, Intel Xeon).", "r²SCAN+rVV10 force constants by finite differences in our DFT code (15 atoms): 298 s on 8 vCPUs (Intel Xeon)."]}